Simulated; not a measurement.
{"formula": "LiTl2Pu3O12", "space_group": "C2/m", "property": "electric field gradients and quadrupole couplings", "method": {"name": "r²SCAN+U (U = 1 eV on Pu)", "program": "dft", "known_error": "In our tests on 74 crystals, none a known magnet or with a U, 83 quadrupole couplings lay typically 10% from the measured ones, but small ones can be far off, and in four salts with nearly degenerate d orbitals Fe's Mössbauer splittings were mostly 1.6 to 3 times too large."}, "notes": ["The gradients are for atoms at rest. Vzz is the tensor's principal value of largest size. A coupling is the size of eQVzz/h, for the isotope's tabulated quadrupole moment Q (Stone, IAEA, INDC(NDS)-0833, 2021). A site's number counts its element's sites in the structure's order.", "Spin–orbit coupling is left out, which can move the gradients at and beside Tl and Pu. In our tests it moved some heavy elements' by next to nothing, and Bi's in Bi₂Se₃ by over half.", "We haven't compared a gradient at Tl with measurement, so the known error doesn't cover it.", "The remaining notes are on the crystal's structure and ground state.", "With spin–orbit coupling a gap in r²SCAN+U is usually too narrow, so it needn't be nearer the real one than the gap without.", "r²SCAN+U can choose the wrong magnetic order, or give one to a crystal that really has none."], "caution": "Some of these results are doubtful; see the notes after them.", "values": {"sites": {"Li": {"Vzz_1e21_V_per_m2": 0.031, "asymmetry": 0.11, "Vzz_axis": "at 85° to its shortest bond (to O)", "isotope": "7Li", "quadrupole_coupling_size_MHz": 0.03, "highest_NQR_line_MHz": 0.015}, "Tl": {"Vzz_1e21_V_per_m2": 6.95, "asymmetry": 0.18}, "Pu1": {"Vzz_1e21_V_per_m2": null}, "Pu2": {"Vzz_1e21_V_per_m2": null}, "O1": {"Vzz_1e21_V_per_m2": 5.36, "asymmetry": 0.17, "isotope": "17O", "quadrupole_coupling_size_MHz": 3.32, "highest_NQR_line_MHz": 0.991}, "O2": {"Vzz_1e21_V_per_m2": 5.05, "asymmetry": 0.89, "isotope": "17O", "quadrupole_coupling_size_MHz": 3.13, "highest_NQR_line_MHz": 0.842}, "O3": {"Vzz_1e21_V_per_m2": 5.04, "asymmetry": 0.04, "isotope": "17O", "quadrupole_coupling_size_MHz": 3.12, "highest_NQR_line_MHz": 0.936}, "O4": {"Vzz_1e21_V_per_m2": 4.76, "asymmetry": 0.87, "isotope": "17O", "quadrupole_coupling_size_MHz": 2.95, "highest_NQR_line_MHz": 0.796}}}, "structure": {"cell": {"a": 12.277, "b": 7.841, "c": 7.258, "beta": 119.49}, "sites": [["Li", "2a", 0, 0, 0], ["Tl", "4i", 0.3362, 0, 0.5027], ["Pu", "2c", 0, 0, 0.5], ["Pu", "4e", 0.25, 0.25, 0], ["O", "4i", 0.059, 0, 0.3174], ["O", "4i", 0.32, 0, 0.0811], ["O", "8j", 0.1312, 0.1927, 0.0621], ["O", "8j", 0.1306, 0.1929, 0.6738]], "relaxed_in": "r²SCAN+U (U = 1 eV on Pu)", "starting_structure": "a calculated one from the Alexandria database"}, "ground_state": {"method": "r²SCAN+U", "program": "dft", "energy_above_hull_meV_per_atom": 204, "magnetic_order": "ferrimagnetic", "kind_of_order_is_decided_in_this_method": false}, "notes_on_the_results": {"notes": ["In 10²¹ V/m², Vzz comes out as +129 (asymmetry 0.10) at Pu1 and +136 (asymmetry 0.20) at Pu2. That isn't given as a value, since the f shell may be partly filled, and this calculation can't be relied on for which of its orbitals are filled.", "The gradients are those of the magnetic state, whose order, uneven filling of the orbitals or slight distortion can give a site a gradient or an asymmetry that the structure's symmetry forbids. Where it makes a site's atoms differ, the largest is given. Vzz runs from +4.40 to +4.76 at O4. An NQR line leaves out the hyperfine field of that order, which would split it.", "Where the asymmetry is near 1, Vzz's sign and axis say little.", "The remaining notes are on the crystal's structure and ground state.", "The crystal's relaxation began in space group R-3m with 18 atoms in the primitive cell, and didn't keep that symmetry.", "The ground state's moments on plutonium are the spins alone, without the orbital moments that spin–orbit coupling brings. The real moments on plutonium, and their order, may be quite different, or they may vanish.", "The magnetic order is undecided, since the lowest states are too close to rank with confidence.", "The electrons with a U may settle in several states, and this is the lowest that a search found in this cell."]}, "run_times": {"this_property": ["r²SCAN+U single point with electric field gradients (18 atoms, 144 k-points, spin-polarised): 2.6 min on 16 vCPUs (Intel Xeon)."]}}